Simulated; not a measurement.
{"formula": "Ba2ScPt7As3", "space_group": "I-4m2", "property": "electric field gradients and quadrupole couplings", "method": {"name": "r²SCAN", "program": "dft", "known_error": "In our tests on 74 crystals, 83 quadrupole couplings of various elements lay typically 10% from the measured ones, and within 25% four times in five, though small ones can be far off."}, "notes": ["The gradients are for atoms at rest. Vzz is the tensor's principal value of largest size. A coupling is the size of eQVzz/h, for the isotope's tabulated quadrupole moment Q (Stone, IAEA, INDC(NDS)-0833, 2021). A site's number counts its element's sites in the structure's order.", "Spin–orbit coupling is left out, which can move the gradients at and beside Pt. In our tests it moved some heavy elements' by next to nothing, and Bi's in Bi₂Se₃ by over half."], "caution": "Some of these results are doubtful; see the notes after them.", "structure": {"cell": {"a": 4.265, "c": 28.361}, "sites": [["Ba", "4e", 0, 0, 0.1636], ["Sc", "2a", 0, 0, 0], ["Pt", "2b", 0, 0, 0.5], ["Pt", "4e", 0, 0, 0.2955], ["Pt", "4f", 0, 0.5, 0.0647], ["Pt", "4f", 0, 0.5, 0.5658], ["As", "2c", 0, 0.5, 0.25], ["As", "4e", 0, 0, 0.3857]], "relaxed_in": "r²SCAN", "starting_structure": "a calculated one, made by putting other elements into a structure from the Materials Project or the Crystallography Open Database and relaxing it with the learned potential PET-OMat"}, "values": {"sites": {"Ba": {"Vzz_1e21_V_per_m2": 5.49, "asymmetry": 0.5, "isotope": "137Ba", "quadrupole_coupling_size_MHz": 31.3, "highest_NQR_line_MHz": 16.3}, "Sc": {"Vzz_1e21_V_per_m2": -0.07, "asymmetry": 0.0, "isotope": "45Sc", "quadrupole_coupling_size_MHz": 0.36, "highest_NQR_line_MHz": 0.077}, "Pt1": {"Vzz_1e21_V_per_m2": null}, "Pt2": {"Vzz_1e21_V_per_m2": null}, "Pt3": {"Vzz_1e21_V_per_m2": null}, "Pt4": {"Vzz_1e21_V_per_m2": null}, "As1": {"Vzz_1e21_V_per_m2": -1.21, "asymmetry": 0.0, "Vzz_axis": "along c", "isotope": "75As", "quadrupole_coupling_size_MHz": 9.11, "highest_NQR_line_MHz": 4.55}, "As2": {"Vzz_1e21_V_per_m2": 4.35, "asymmetry": 0.48, "Vzz_axis": "along c (towards a neighbouring Pt)", "isotope": "75As", "quadrupole_coupling_size_MHz": 32.7, "highest_NQR_line_MHz": 17.0}}}, "ground_state": {"method": "r²SCAN", "program": "dft", "energy_above_hull_meV_per_atom": 31, "magnetic_order": "none"}, "notes_on_the_results": {"notes": ["In 10²¹ V/m², Vzz comes out as −2.6 (asymmetry 0.00) at Pt1, +36.2 (asymmetry 0.53) at Pt2, +5.55 (asymmetry 0.57) at Pt3 and −5.72 (asymmetry 0.87) at Pt4. That isn't given as a value, since it's what is left of large parts that cancel, on which our codes have disagreed.", "At As1, a coarser mesh of k-points changes the gradient by 6%.", "By Löwdin's projections, As1's p orbital along the axis of Vzz holds 1.20 electrons, and the two across it 1.22 each on average; As2's p orbital along the axis of Vzz holds 1.16 electrons, and the two across it 1.21 each on average. These counts move charge from anions to cations, so they compare only between sites with like neighbours, and to about 0.03 electron. In our tests an imbalance of under 0.2 electron followed the gradient poorly.", "At Ba and Sc, a coarser mesh of k-points may change the gradient by up to a quarter, or by 0.04 × 10²¹ V/m² where it is small.", "Where the asymmetry is near 1, Vzz's sign and axis say little."]}, "run_times": {"this_property": ["r²SCAN single point with electric field gradients (13 atoms, 675 k-points): 28 s on 16 vCPUs (AMD EPYC).", "r²SCAN single point with electric field gradients (13 atoms, 400 k-points): 73 s on 4 vCPUs (AMD EPYC).", "r²SCAN single point (13 atoms, 400 k-points): 81 s on 4 vCPUs (AMD EPYC).", "Together these used 18 vCPU-minutes."]}}